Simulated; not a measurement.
{"formula": "Ca2IrN2", "space_group": "I4/mmm", "property": "magnetic moments under pressure", "method": {"name": "r²SCAN, from cells of slightly less and more volume with the shape and atoms relaxed, at 0 K", "program": "dft", "known_error": "In our tests of r²SCAN on three strongly magnetic metals, the net moment's fall with pressure was within 12% of the measured one in two of them, but three times too small in YFe₂, and in 29 crystals whose d ln m/d ln V was 1 or more, another meta-GGA found no magnetic order in half, and typically differed by a factor of two in the rest."}, "notes": ["The values leave out spin–orbit coupling."], "caution": "The crystal's structure or ground state is in some doubt; see the notes after the results.", "values": {"log_moment_slope_with_log_volume": 1.46, "hydrostatic_bulk_modulus_GPa": 88.5}, "structure": {"cell": {"a": 3.639, "c": 12.132}, "sites": [["Ca", "4e", 0, 0, 0.3521], ["Ir", "2a", 0, 0, 0], ["N", "4e", 0, 0, 0.1524]], "relaxed_in": "r²SCAN", "starting_structure": "a calculated one, made by putting other elements into a structure from the Materials Project or the Crystallography Open Database and relaxing it with the learned potential PET-OMat"}, "ground_state": {"method": "r²SCAN", "program": "dft", "energy_above_hull_meV_per_atom": 2, "magnetic_order": "antiferromagnetic"}, "notes_on_the_results": {"notes": ["With 2% less and more volume (steps of 0.02 in ln V), and the shape and atoms relaxed, in the same magnetic order, the pressure changes by +1.85 and −1.69 GPa, which is a bulk modulus of 88.5 GPa. Each 1% of volume changes a by 0.42% and c by 0.17%.", "The integral of the spin density's size, which is 0.11 μB per atom, changes by −3.04% when squeezed and by +2.81% when stretched, so d ln m/d ln V is 1.46.", "The remaining notes are on the crystal's structure and ground state.", "DFT often gives a metal weak moments that the real one lacks, so this one's may not be real."]}, "run_times": {"this_property": ["r²SCAN relaxation in a fixed cell, 5 runs (10 atoms, 588 k-points, spin-polarised): from 12 s (2 steps) to 23 s (4 steps) on 16 vCPUs (AMD EPYC), summing to 81 s."]}}